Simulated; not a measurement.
{"formula": "FeCoNiZn", "space_group": "F-43m", "property": "plasma frequency and Fermi velocity", "method": {"name": "r²SCAN", "program": "The DFT code and BoltzTraP2 26.3.1", "known_error": "In our tests on 28 metals, its plasma frequencies missed the measured ones by 13% in the median and were mostly too high, most of all in the magnets Fe and FeSn, at 1.7 and 2.6 times the measured."}, "notes": ["BoltzTraP2 interpolated the bands from 145 irreducible k-points. The sums over the Fermi surface are at 300 K, without spin–orbit coupling. The plasma frequency is Drude's, unscreened. All electrons are taken to have one mean free path λ, which isn't calculated. Correlations that make electrons heavier are left out.", "These are the figures of the magnetic order that is given, and can change much with that order.", "The remaining notes are on the crystal's structure and ground state.", "r²SCAN puts the magnetic metals Cr, Fe and Co too low in energy beside many of their compounds, so one that has been made can seem unstable, most of all where that element is among its competing phases.", "r²SCAN can give a metal moments that are too large, or that the real one lacks, and can choose the wrong order."], "values": {"plasma_frequency_eV": 6.44, "rms_fermi_velocity_1e5_m_per_s": 9.71, "resistivity_times_mean_free_path_1e-16_ohm_m2": 12.6, "spin_polarisation_of_current_percent": 99}, "structure": {"cell": {"a": 5.685}, "sites": [["Fe", "4a", 0, 0, 0], ["Co", "4c", 0.25, 0.25, 0.25], ["Ni", "4d", 0.75, 0.75, 0.75], ["Zn", "4b", 0.5, 0.5, 0.5]], "relaxed_in": "r²SCAN", "starting_structure": "a calculated one from the Open Quantum Materials Database"}, "ground_state": {"method": "r²SCAN", "program": "dft", "energy_above_hull_meV_per_atom": 78, "magnetic_order": "ferromagnetic"}, "notes_on_the_results": {"notes": ["The mean plasma frequency is 6.42 eV for the majority spin and 0.45 eV for the minority spin, which add in squares. In these sums the two spins have 0.15 and 0.04 states per eV and atom, with root-mean-square velocities of 10.9 and 1.46 × 10⁵ m/s. With one relaxation time, the current's spin polarisation is 99%, in favour of the majority spin."]}, "run_times": {"this_property": ["r²SCAN single point with band energies, 3 runs (4 atoms, 17×17×17 k-mesh, spin-polarised): from 22 s (bands at 145 k-points) to 62 s (bands at 320 k-points) on 4 vCPUs, summing to 1.9 min.", "BoltzTraP2, band interpolation and Boltzmann transport, 2 runs (4 atoms, 7 bands): 12 s (72 irreducible k-points) and 14 s (145 irreducible k-points) on 4 vCPUs (AMD EPYC).", "Together these used 9.3 vCPU-minutes."]}}